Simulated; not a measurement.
{"formula": "La3Au4Zn7", "space_group": "C2/m", "property": "relaxed structure and formation energy", "method": {"name": "r²SCAN", "program": "our DFT code", "known_error": "On alloys and other crystals with few anions or none in our tests, it missed measured formation enthalpies by 0.05 eV per atom and volumes by 1.5% on average. Its competing phases and elements may have used any of our builds. Put on one zero, their energies agreed within 0.13 meV per atom in nine of ten, but about one magnetic run in fifty ended in another state."}, "notes": ["A learned potential took the relaxation's first steps, and DFT finished it. No distortion of lower symmetry was looked for, except any that an order of spins or orbitals brings, so the crystal may be unstable against one.", "The values with spin–orbit coupling rest on a further run, with no atom moved. All the others leave it out. In our tests on six compounds, our DFT code and VASP differed by 0.01 eV per atom on average in the coupling's effect on the formation energy.", "The hull is built from a list of measured and predicted phases of these elements, in the same method. Most of those were relaxed by a learned potential and then loosely by DFT, which in a few left the potential's cell as it was.", "In our tests the cohesive energies of 22 transition metals missed by 0.4 eV per atom on average, and a compound carries its elements' errors in proportion.", "The states at the Fermi level are averaged over about 0.1 eV.", "A label such as La1 counts that element's sites, in the structure's order.", "The formation energy is relative to double hcp La, fcc Au and hcp Zn.", "Our list of phases has no other structure of this formula, so none was compared."], "structure": {"cell": {"a": 16.184, "b": 4.518, "c": 9.216, "beta": 123.6}, "sites": [["La", "2a", 0, 0, 0], ["La", "4i", 0.2973, 0, 0.2985], ["Au", "4i", 0.1265, 0, 0.8435], ["Au", "4i", 0.3462, 0, 0.7106], ["Zn", "2c", 0, 0, 0.5], ["Zn", "4i", 0.1344, 0, 0.4225], ["Zn", "4i", 0.3341, 0, 0.9857], ["Zn", "4i", 0.4993, 0, 0.3153]], "relaxed_in": "r²SCAN", "before_relaxation": {"source": "a calculated one from the Alexandria database", "space_group": "C2/m", "cell": {"a": 16.352, "b": 4.558, "c": 9.271, "beta": 123.61}, "sites": [["La", "2a", 0, 0, 0], ["La", "4i", 0.2968, 0, 0.2982], ["Au", "4i", 0.1274, 0, 0.843], ["Au", "4i", 0.3457, 0, 0.7104], ["Zn", "2c", 0, 0, 0.5], ["Zn", "4i", 0.1359, 0, 0.4256], ["Zn", "4i", 0.3328, 0, 0.9838], ["Zn", "4i", 0.4989, 0, 0.3147]]}}, "values": {"formation_energy_eV_per_atom": -0.577, "energy_above_hull_meV_per_atom": 4, "cohesive_energy_eV_per_atom": 3.13, "band_gap_eV": 0.0, "states_at_fermi_level_per_eV_per_atom": 0.45, "unenhanced_sommerfeld_coefficient_mJ_per_K2_per_mol_of_atoms": 1.06, "density_g_per_cm3": 9.83, "volume_Å3_per_atom": 20.05, "magnetic_order": "none", "formation_energy_with_spin_orbit_eV_per_atom": -0.594, "band_gap_with_spin_orbit_eV": 0.0, "states_at_fermi_level_with_spin_orbit_per_eV_per_atom": 0.48, "dimensions_of_bonding": 3, "is_polar": false, "nearest_neighbours_Å": {"Au–Zn": 2.62, "Zn–Zn": 2.64, "La–Au": 3.09, "La–Zn": 3.13}, "neighbours": {"La1": "6 Au (2 at 3.09 and 4 at 3.33 Å), 10 Zn (2 at 3.24, 4 at 3.46 and 4 at 3.69 Å) and 2 La at 4.01 Å", "La2": "10 Zn at 3.13 to 3.55 Å, 6 Au at 3.18 to 3.52 Å and 1 La at 4.01 Å", "Au1": "6 Zn at 2.62 to 2.85 Å and 4 La (1 at 3.09, 2 at 3.18 and 1 at 3.52 Å)", "Au2": "5 Zn at 2.64 to 2.95 Å and 5 La (2 at 3.21, 2 at 3.33 and 1 at 3.42 Å)", "Zn1": "6 Zn (2 at 2.64 and 4 at 2.82 Å), 2 Au at 2.65 Å and 4 La at 3.55 Å", "Zn2": "3 Zn (1 at 2.64 and 2 at 2.91 Å), 3 Au (2 at 2.67 and 1 at 2.95 Å) and 4 La (2 at 3.13, 1 at 3.24 and 1 at 3.40 Å)", "Zn3": "4 Au (2 at 2.62, 1 at 2.65 and 1 at 2.85 Å), 1 Zn at 2.72 Å and 5 La (2 at 3.21, 1 at 3.25 and 2 at 3.46 Å)", "Zn4": "3 Au (1 at 2.64 and 2 at 2.84 Å), 5 Zn (1 at 2.72, 2 at 2.82 and 2 at 2.91 Å) and 2 La at 3.19 and 3.25 Å"}, "lowest_mixture_of_other_formulas": [{"formula": "La3Au5Zn6", "space_group": "Immm", "share_of_atoms": 0.556, "formation_energy_eV_per_atom": -0.622, "structure_is_by_analogy": true}, {"formula": "La3Zn22", "space_group": "I4_1/amd", "share_of_atoms": 0.248, "formation_energy_eV_per_atom": -0.314, "structure_is_from": "the Materials Project"}, {"formula": "La3Au4Zn2", "space_group": "C2/m", "share_of_atoms": 0.196, "formation_energy_eV_per_atom": -0.798, "structure_is_from": "OQMD"}], "energy_above_that_mixture_meV_per_atom": 4}, "notes_on_the_results": {"notes": ["The relaxed crystal is itself among the listed phases, one from Alexandria.", "No lower state came from starting with parallel or opposed spins."]}, "run_times": {"relaxation_and_ground_state": ["The learned potential PET-MAD, first guess at the structure, which DFT may not use (14 atoms): 13 s on 4 vCPUs (Intel Xeon).", "Our DFT code, r²SCAN single point, 4 runs (14 atoms): from 21 s (135 k-points, light settings) to 38 s (144 k-points, light settings) on 4 vCPUs (Intel Xeon), summing to 2.1 min.", "Our DFT code, r²SCAN single point, 9 runs: from 8 s (14 atoms, 135 k-points, spin-polarised, light settings) to 53 s (28 atoms, 72 k-points, spin-polarised, light settings) on 16 vCPUs, summing to 2.9 min.", "Our DFT code, r²SCAN relaxation, 2 runs (14 atoms): 14 s (135 k-points, 6 steps) and 29 s (324 k-points, 5 steps) on 16 vCPUs (AMD EPYC).", "Our DFT code, r²SCAN single point with band energies (14 atoms, 144 k-points, bands at 225 k-points): 21 s on 16 vCPUs (AMD EPYC).", "Our DFT code, r²SCAN single point with density of states (14 atoms, 108 k-points, 864-point k-mesh for the density of states): 18 s on 16 vCPUs (AMD EPYC).", "Our DFT code, r²SCAN+SOC single point with density of states (14 atoms, 108 k-points, 864-point k-mesh for the density of states): 58 s on 16 vCPUs (AMD EPYC).", "Together these used 92 vCPU-minutes."]}}